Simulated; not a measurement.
{"formula": "Ca2MgRh4Ge3", "space_group": "P-4m2", "property": "surface energy and work function", "of": {"face": "(0 0 1)", "terminations": ["Ge, with 2 Rh at 1.30 Å beneath it as cut", "Ca, with Rh at 1.19 Å beneath it as cut"]}, "method": {"name": "r²SCAN on a slab", "program": "dft", "known_error": "In our r²SCAN tests, work functions were 0.2 eV too low on average and up to 0.7 (37 faces of 16 crystals), and five elements' mean surface energies within 21% of measurement; compounds' are untested."}, "notes": ["The surface stress is rough: in our test on one face of a metal, it went from 0.8 to 1.9 N/m with the mesh and the thickness.", "The cut breaks 23.2 Ca–Ge (3.19 Å), 23.2 Ca–Rh (3.29 Å) and 5.8 Rh–Ge (2.44 Å) bonds per nm², for the two new faces together.", "The slab's two sides differ, so its energy and stress are their means, and any pair of numbers is in the order of the terminations.", "The slab is bare and stoichiometric. A learned potential (PET-OMat) chose its cut and starting positions, from which r²SCAN relaxed it, with its middle held. A reconstruction may have been missed, and no other thickness was tried."], "structure": {"cell": {"a": 4.152, "c": 10.452}, "sites": [["Ca", "2g", 0, 0.5, 0.2555], ["Mg", "1a", 0, 0, 0], ["Rh", "1c", 0.5, 0.5, 0.5], ["Rh", "1d", 0, 0, 0.5], ["Rh", "2g", 0, 0.5, 0.8581], ["Ge", "1b", 0.5, 0.5, 0], ["Ge", "2g", 0, 0.5, 0.6245]], "relaxed_in": "r²SCAN", "starting_structure": "a calculated one from the Alexandria database", "slab": {"atoms": 10, "thickness_A": 10.5, "surface_cell": {"a": 4.15, "b": 4.15, "gamma": 90.0}}}, "values": {"mean_surface_energy_J_per_m2": 1.31, "work_function_eV": [4.95, 2.75], "mean_tensile_surface_stress_averaged_over_directions_N_per_m": 1.1, "outer_atoms_move_out_from_slab_middle_A": [{"Ge": -0.08}, {"Ca": -0.18}]}, "ground_state": {"method": "r²SCAN", "program": "dft", "energy_above_hull_meV_per_atom": 16, "magnetic_order": "none"}, "notes_on_the_results": {"notes": ["Another cut of this face gives 1.33 J/m², as the mean of its two sides."]}, "run_times": {"this_property": ["The learned potential PET-OMat, first guess at the structure, which DFT may not use (10 atoms): 7 s on 4 vCPUs (AMD EPYC).", "The learned potential PET-OMat, screening and relaxations of candidate slabs, 3 runs (at most 112 atoms): from 28 s (1 face) to 6.4 min (13 faces) on 16 vCPUs (AMD EPYC), summing to 8.0 min.", "r²SCAN relaxation in a fixed cell, 5 runs (cell with vacuum): from 8 s (10 atoms, 81 k-points, 4 steps) to 3.7 min (30 atoms, 36 k-points, 5 steps) on 16 vCPUs, summing to 8.0 min.", "r²SCAN single point (10 atoms, 196 k-points, cell with vacuum): 72 s on 4 vCPUs (Intel Xeon).", "r²SCAN single point, 8 runs: from 10 s (10 atoms, 1,372 k-points) to 2.0 min (30 atoms, 84 k-points, cell with vacuum) on 16 vCPUs, summing to 9.4 min.", "Together these used 6.9 vCPU-hours.", "These runs were for 5 cuts of its faces together."]}}